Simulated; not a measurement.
{"formula": "CsCuZrSe3", "space_group": "Cmcm", "property": "Bader charges", "method": {"name": "r²SCAN+rVV10, with Bader's analysis of the density", "program": "our DFT code", "known_error": "In our tests on over 100 crystals, our DFT code's and VASP's mean charges of an element differed by 0.01 e in the median, and by about 0.3 e at most, in perchlorates, where our DFT code's match a calculation with all the electrons."}, "notes": ["Sites are numbered by element in the order of the structure's list, and are given only where an element's atoms differ by 0.05 e or more.", "A Bader charge is not an oxidation state: in a salt it's usually smaller, and in an alloy it also counts how the atoms share the space.", "Our own script averages the atoms' charges, and gives any maximum of the density on a bond between two like atoms of a non-metal or metalloid to those atoms.", "The remaining notes are on the crystal's structure and ground state.", "r²SCAN+rVV10 puts Cu's and Ag's filled d levels too high, so such a compound's gap is typically 0.6 to 1.1 eV too narrow, and can close."], "values": {"mean_charges_e": {"Cs": 0.8, "Cu": 0.34, "Zr": 2.03, "Se": -1.06}, "charges_of_unlike_sites_e": {"Se1": -1.02, "Se2": -1.07}, "mean_basin_volumes_Å3": {"Cs": 35.2, "Cu": 13.8, "Zr": 13.4, "Se": 31.9}}, "structure": {"cell": {"a": 3.902, "b": 15.871, "c": 10.21}, "sites": [["Cs", "4c", 0, 0.2556, 0.25], ["Cu", "4c", 0, 0.534, 0.25], ["Zr", "4a", 0, 0, 0], ["Se", "4c", 0, 0.9418, 0.25], ["Se", "8f", 0, 0.3854, 0.5511]], "relaxed_in": "r²SCAN+rVV10", "starting_structure": "a measured one from the Crystallography Open Database"}, "ground_state": {"method": "r²SCAN+rVV10", "program": "our DFT code", "energy_above_hull_meV_per_atom": 0, "magnetic_order": "none"}, "run_times": {"this_property": ["Our DFT code, r²SCAN+rVV10 single point with Bader charges (12 atoms, 120 k-points): 42 s on 4 vCPUs (AMD EPYC)."]}}